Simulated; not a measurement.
{"formula": "MgPd4Sn2", "space_group": "R-3m", "property": "relaxed structure and formation energy", "method": {"name": "r²SCAN", "program": "dft", "known_error": "On alloys and other crystals with few anions or none in our tests, it missed measured formation enthalpies by 0.05 eV per atom and volumes by 1.5% on average. Its competing phases and elements may have used any of our builds. Put on one zero, their energies agreed within 0.13 meV per atom in nine of ten, but about one magnetic run in fifty ended in another state."}, "notes": ["A learned potential took the relaxation's first steps, and DFT finished it. No distortion of lower symmetry was looked for, except any that an order of spins or orbitals brings, so the crystal may be unstable against one.", "The values with spin–orbit coupling rest on a further run, with no atom moved. All the others leave it out.", "The hull is built from a list of measured and predicted phases of these elements, in the same method. Most of those were relaxed by a learned potential and then loosely by DFT, which in a few left the potential's cell as it was.", "In our tests the cohesive energies of 22 transition metals missed by 0.4 eV per atom on average, and a compound carries its elements' errors in proportion.", "The states at the Fermi level are averaged over about 0.1 eV.", "A label such as Pd1 counts that element's sites, in the structure's order.", "The formation energy is relative to hcp Mg, fcc Pd (ferromagnetic in r²SCAN, unlike the real metal; the moments lower that metal by about 10 meV per Pd atom) and grey Sn.", "Our list of phases has no other structure of this formula, so none was compared.", "r²SCAN puts grey tin, the reference for Sn, about 0.1 eV per atom too far below white tin, the metal (against the real difference in Mehl et al., arXiv:2010.07168). So a metal's formation energy can be about 0.1 eV too high for each Sn atom, as our fit to measured intermetallics also finds, with a wide scatter. That changes its energy above the hull only where elemental Sn is a competing phase."], "values": {"formation_energy_eV_per_atom": -0.521, "energy_above_hull_meV_per_atom": 86, "cohesive_energy_eV_per_atom": 4.04, "band_gap_eV": 0.0, "states_at_fermi_level_per_eV_per_atom": 0.43, "unenhanced_sommerfeld_coefficient_mJ_per_K2_per_mol_of_atoms": 1.0, "density_g_per_cm3": 9.08, "volume_Å3_per_atom": 17.95, "magnetic_order": "none", "formation_energy_with_spin_orbit_eV_per_atom": -0.514, "band_gap_with_spin_orbit_eV": 0.0, "states_at_fermi_level_with_spin_orbit_per_eV_per_atom": 0.43, "dimensions_of_bonding": 3, "is_polar": false, "nearest_neighbours_Å": {"Pd–Sn": 2.68, "Mg–Pd": 2.73}, "neighbours": {"Mg": "8 Pd (2 at 2.73 and 6 at 2.74 Å) and 6 Sn at 3.20 Å", "Pd1": "4 Sn (1 at 2.68 and 3 at 2.71 Å), 1 Mg at 2.73 Å and 6 Pd (3 at 3.14 and 3 at 3.17 Å)", "Pd2": "3 Mg at 2.74 Å, 4 Sn (3 at 2.75 and 1 at 2.81 Å) and 6 Pd (3 at 3.14 and 3 at 3.17 Å)", "Sn": "8 Pd at 2.68 to 2.81 Å and 3 Mg at 3.20 Å"}, "lowest_mixture_of_other_formulas": [{"formula": "MgPd2Sn", "space_group": "Fm-3m", "share_of_atoms": 0.571, "formation_energy_eV_per_atom": -0.666, "structure_is_from": "the Materials Project"}, {"formula": "Pd2Sn", "space_group": "Pnma", "share_of_atoms": 0.429, "formation_energy_eV_per_atom": -0.528, "structure_is_from": "the Materials Project"}], "energy_above_that_mixture_meV_per_atom": 86}, "structure": {"cell": {"a": 4.46, "c": 21.886}, "sites": [["Mg", "3a", 0, 0, 0], ["Pd", "6c", 0, 0, 0.1246], ["Pd", "6c", 0, 0, 0.3755], ["Sn", "6c", 0, 0, 0.2469]], "relaxed_in": "r²SCAN", "before_relaxation": {"source": "a calculated one from the Alexandria database", "space_group": "R-3m", "cell": {"a": 4.512, "c": 21.914}, "sites": [["Mg", "3a", 0, 0, 0], ["Pd", "6c", 0, 0, 0.124], ["Pd", "6c", 0, 0, 0.3766], ["Sn", "6c", 0, 0, 0.2471]]}}, "notes_on_the_results": {"notes": ["No lower state came from starting with parallel spins."]}, "run_times": {"relaxation_and_ground_state": ["The learned potential PET-MAD, first guess at the structure, which DFT may not use (7 atoms): 11 s on 4 vCPUs (AMD EPYC).", "r²SCAN single point, 5 runs (7 atoms): from 5 s (256 k-points, light settings) to 26 s (256 k-points, spin-polarised, light settings) on 4 vCPUs, summing to 71 s.", "r²SCAN relaxation (7 atoms, 338 k-points, 5 steps): 13 s on 4 vCPUs (AMD EPYC).", "r²SCAN relaxation (7 atoms, 864 k-points, 4 steps): 12 s on 16 vCPUs (AMD EPYC).", "r²SCAN single point with band energies (7 atoms, 392 k-points, bands at 180 k-points): 18 s on 4 vCPUs (AMD EPYC).", "r²SCAN single point with density of states (7 atoms, 196 k-points, 1,568-point k-mesh for the density of states): 23 s on 4 vCPUs (Intel Xeon).", "r²SCAN+SOC single point with density of states (7 atoms, 196 k-points, 1,568-point k-mesh for the density of states): 18 s on 16 vCPUs (AMD EPYC).", "Together these used 17 vCPU-minutes."]}}